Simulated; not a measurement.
{"formula": "BiMg2O2(PO4)", "space_group": "Pnma", "property": "dielectric response", "method": {"name": "r²SCAN perturbation theory, at 0 K", "program": "dft", "known_error": "In our tests of r²SCAN on salts of Pb or Bi, without spin–orbit coupling, the static permittivity was typically 17% from the measured one and up to 68% (12 crystals), and no electronic permittivity under 10 was compared with a measurement."}, "notes": ["The indices and the reflectance, at normal incidence, hold well below the gap and above the vibrations, and the polarisability is by Clausius and Mossotti's relation. A single permittivity is a mean over directions, and the single index and the reflectance follow from the mean electronic permittivity. The principal indices are listed lowest first, and the birefringence is their spread.", "Tensors have x along a and y in the plane of a and b, and a Born tensor is that of the atom at its site's listed position, with a row for each direction of the field. An element's sites are numbered in the structure's order.", "The listed frequencies are harmonic, at Γ and transverse, with each degenerate set given once. Stability away from Γ wasn't calculated.", "The remaining notes are on the crystal's structure and ground state.", "With spin–orbit coupling a gap in r²SCAN is usually too narrow, so it needn't be nearer the real one than the gap without."], "caution": "The crystal's structure or ground state is in some doubt; see the notes after the results.", "structure": {"cell": {"a": 11.901, "b": 5.286, "c": 7.808}, "sites": [["Bi", "4c", 0.0971, 0.25, 0.0088], ["Mg", "4c", 0.4011, 0.25, 0.1906], ["Mg", "4c", 0.4058, 0.25, 0.7984], ["P", "4c", 0.1983, 0.25, 0.4823], ["O", "4c", 0.2551, 0.25, 0.3068], ["O", "4c", 0.284, 0.25, 0.6274], ["O", "8d", 0.0045, 0.5019, 0.8281], ["O", "8d", 0.1245, 0.0077, 0.4946]], "relaxed_in": "r²SCAN", "starting_structure": "a calculated one from the Materials Project"}, "values": {"static_permittivity": 11.5, "electronic_permittivity": 3.31, "ionic_permittivity": 8.21, "refractive_index": 1.82, "principal_refractive_indices": [1.771, 1.784, 1.903], "birefringence": 0.132, "reflectance_below_the_gap": 0.085, "electronic_polarisability_Å3_per_formula_unit": 12.8, "static_permittivity_tensor": [[7.61, 0, 0], [0, 16.2, 0], [0, 0, 10.8]], "electronic_permittivity_tensor": [[3.18, 0, 0], [0, 3.62, 0], [0, 0, 3.14]], "born_charges_e": [{"site": "Bi", "mean": 3.47, "tensor": [[3.0, 0, 0.36], [0, 4.68, 0], [0.28, 0, 2.73]]}, {"site": "Mg1", "mean": 2.19, "tensor": [[2.12, 0, 0.3], [0, 2.04, 0], [0.36, 0, 2.39]]}, {"site": "Mg2", "mean": 2.18, "tensor": [[2.01, 0, -0.24], [0, 2.13, 0], [-0.29, 0, 2.4]]}, {"site": "P", "mean": 3.4, "tensor": [[3.27, 0, 0.38], [0, 3.57, 0], [-0.04, 0, 3.37]]}, {"site": "O1", "mean": -1.77, "tensor": [[-1.72, 0, 0.06], [0, -1.25, 0], [0.18, 0, -2.32]]}, {"site": "O2", "mean": -1.83, "tensor": [[-1.99, 0, -0.6], [0, -1.57, 0], [-0.49, 0, -1.93]]}, {"site": "O3", "mean": -2.01, "tensor": [[-1.69, 0.35, -0.03], [1.12, -2.59, 0.06], [-0.01, 0.08, -1.75]]}, {"site": "O4", "mean": -1.81, "tensor": [[-1.65, -0.49, -0.01], [-0.57, -2.21, 0.06], [0.06, 0.1, -1.57]]}], "infrared_active_frequencies_cm-1": [70, 77, 79, 88, 107, 118, 133, 166, 185, 217, 229, 256, 289, 289, 308, 320, 330, 332, 369, 370, 380, 387, 391, 418, 425, 425, 451, 462, 483, 500, 546, 558, 574, 590, 624, 625, 630, 645, 964, 972, 975, 1061, 1083, 1096, 1132], "permittivity_that_each_adds": [0.04, 0.72, 2.13, 0.78, 0.02, 0.35, 0.09, 0.04, 0.01, 0.05, 0.0, 0.02, 0.03, 0.01, 0.74, 0.38, 0.0, 0.56, 0.07, 0.0, 0.04, 0.01, 0.5, 0.09, 0.02, 0.48, 0.31, 0.05, 0.0, 0.3, 0.0, 0.0, 0.0, 0.0, 0.0, 0.0, 0.06, 0.0, 0.13, 0.02, 0.0, 0.02, 0.06, 0.07, 0.01], "other_optical_frequencies_cm-1": [43, 60, 73, 80, 91, 93, 103, 104, 130, 146, 149, 150, 157, 158, 162, 168, 171, 181, 183, 186, 190, 202, 210, 241, 244, 262, 279, 307, 322, 323, 348, 355, 357, 361, 382, 388, 390, 390, 395, 400, 407, 413, 415, 416, 427, 432, 442, 467, 471, 479, 482, 485, 529, 550, 555, 559, 565, 580, 589, 591, 595, 620, 646, 964, 981, 982, 988, 988, 1072, 1098, 1118, 1148], "highest_polar_longitudinal_frequency_cm-1": 1148}, "ground_state": {"method": "r²SCAN", "program": "dft", "energy_above_hull_meV_per_atom": 0, "magnetic_order": "none"}, "notes_on_the_results": {"notes": ["Of the 8.21 that the ions add to the mean permittivity, 2.13 comes from the vibration at 79 cm⁻¹ (kinetic energy 49% O, 33% Bi and 13% P), 0.78 from that at 88 cm⁻¹ (52% O and 37% Bi) and 0.74 from that at 308 cm⁻¹ (65% O and 34% Mg). The lowest vibration that adds 0.1 or more is at 77 cm⁻¹ (70% Bi and 26% O), and adds 0.72. The polar vibrations' mean frequency, weighted by what each adds and taken over inverse squares, is 114 cm⁻¹.", "The lowest optical vibration's kinetic energy is 86% Bi, and the highest one's 63% O and 37% P.", "The structure's symmetry forbids piezoelectricity.", "The remaining notes are on the crystal's structure and ground state.", "The ground state's band edges weren't searched for again with spin–orbit coupling, so its gap with that may be too wide.", "Without spin–orbit coupling, a wide gap in r²SCAN of an oxide of Bi is typically within about 10% of the measured edge of absorption."]}, "run_times": {"this_property": ["r²SCAN DFPT Γ-point phonons, permittivity and Born charges with their ground state (40 atoms, 24 k-points, further k-points of its own for the field's response): 3.3 min on 16 vCPUs (AMD EPYC)."]}}